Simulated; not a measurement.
{"formula": "Na2ZnGeSe4", "space_group": "I-4", "property": "effective masses", "method": {"name": "r²SCAN+rVV10 without spin–orbit coupling or phonons, as the bare bands' conductivity masses, averaged over each edge's carriers at 300 K", "program": "The DFT code and BoltzTraP2 26.3.1", "known_error": "In our tests against HSE06 with spin–orbit coupling, r²SCAN's mean masses were 8% off for the electrons of 12 semiconductors and 13% off for the holes of nine, which were mostly too light."}, "notes": ["A carrier's mass is the harmonic mean over directions.", "The distance to the next band is the least at one k-point, among the states within 0.1 eV of the edge.", "The remaining notes are on the crystal's structure and ground state.", "The gap in r²SCAN+rVV10 is typically 20 to 30% too narrow, by our tests."], "structure": {"cell": {"a": 6.712, "c": 9.108}, "sites": [["Na", "2a", 0, 0, 0], ["Na", "2c", 0, 0.5, 0.25], ["Zn", "2b", 0, 0, 0.5], ["Ge", "2d", 0, 0.5, 0.75], ["Se", "8g", 0.1896, 0.2647, 0.6177]], "relaxed_in": "r²SCAN+rVV10", "starting_structure": "a calculated one, made by putting other elements into a structure from the Materials Project or the Crystallography Open Database and relaxing it with the learned potential PET-OMat"}, "values": {"electron_mass_mₑ": 0.29, "electron_masses_by_direction_mₑ": {"in the ab plane": 0.28, "along c": 0.3}, "electron_density_of_states_mass_mₑ": 0.27, "effective_density_of_conduction_states_at_300_K_per_cm3": 3.6e+18, "conduction_bottom_at": "Γ", "distance_to_the_next_conduction_band_eV": 1.46, "hole_mass_mₑ": 0.66, "hole_masses_by_direction_mₑ": {"in the ab plane": 1.1, "along c": 0.38}, "hole_density_of_states_mass_mₑ": 0.69, "effective_density_of_valence_states_at_300_K_per_cm3": 1.4e+19, "valence_top_at": "Γ", "distance_to_the_next_valence_band_eV": 0.51}, "ground_state": {"method": "r²SCAN+rVV10", "program": "dft", "energy_above_hull_meV_per_atom": 20, "magnetic_order": "none"}, "run_times": {"this_property": ["r²SCAN+rVV10 single point with band energies, 2 runs (8 atoms, 4×4×4 k-mesh): 21 s (bands at 46 k-points) and 25 s (bands at 49 k-points) on 4 vCPUs (Intel Xeon).", "r²SCAN+rVV10 single point with band energies, 4 runs (8 atoms, 4×4×4 k-mesh): from 13 s (bands at 104 k-points) to 26 s (bands at 320 k-points) on 16 vCPUs (Intel Xeon), summing to 75 s.", "BoltzTraP2, band interpolation and Boltzmann transport (8 atoms, 3 bands, 283 irreducible k-points): 9 s on 4 vCPUs (AMD EPYC).", "Together these used 24 vCPU-minutes."]}}